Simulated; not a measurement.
{"formula": "C17H17O5P", "space_group": "P2_1", "property": "point defect", "of": {"defect": "H vacancy", "site": ["H", "2a", 0.4468, 0.3962, 0.3893]}, "method": {"name": "r²SCAN+rVV10 supercell at one k-point, searched from several starting structures in PBEsol, corrected for its size, and set against HSE06's band edges", "program": "VASP 6.6.1, with our DFT code for the band edges and the permittivity, our DFT code for the search for higher spins, and pydefect 0.10.1 for the correction"}, "notes": ["The remaining notes are on the crystal's structure and ground state.", "In a crystal of molecules, the gap in r²SCAN+rVV10 was typically 35 to 45% narrower than by G₀W₀ in our tests."], "caution": "Some of these results are doubtful; see the notes after them.", "values": {"host_band_gap_eV": 2.85, "stable_charges": [0], "further_charges_may_be_stable": true, "transition_levels": [], "formation_energy_with_fermi_level_at_valence_band_top_eV": {"+1": 2.55, "0": 2.3}, "formation_energy_with_fermi_level_in_mid_gap_eV": 2.3, "growth_for_these_energies": {"chemical_potentials_from_elements_at_0_K_eV": {"H": -0.32}, "in_equilibrium_with": ["the phases into which the crystal would decompose, in its place", "elemental C", "solid CH₄ from the Materials Project"]}, "unpaired_electrons": {"0": 1}}, "structure": {"cell": {"a": 10.508, "b": 7.091, "c": 10.513, "beta": 104.83}, "sites": [["C", "2a", -0.0013, 0, 0.1122], ["C", "2a", 0.0893, 0.4295, 0.2957], ["C", "2a", 0.2426, 0.234, 0.8383], ["C", "2a", 0.2674, 0.0178, 0.4404], ["C", "2a", 0.2665, 0.0518, 0.5701], ["C", "2a", 0.2988, 0.7681, 0.0264], ["C", "2a", 0.3022, 0.2576, 0.9821], ["C", "2a", 0.322, 0.7712, 0.902], ["C", "2a", 0.3322, 0.1409, 0.375], ["C", "2a", 0.3343, 0.2075, 0.6367], ["C", "2a", 0.3419, 0.2371, 0.7754], ["C", "2a", 0.3977, 0.2979, 0.4401], ["C", "2a", 0.4007, 0.3296, 0.5709], ["C", "2a", 0.4026, 0.7598, 0.1407], ["C", "2a", 0.4471, 0.2674, 0.9987], ["C", "2a", 0.4514, 0.7712, 0.8886], ["C", "2a", 0.4701, 0.2602, 0.8736], ["H", "2a", 0.0604, 0.5194, 0.9882], ["H", "2a", 0.0443, 0.5762, 0.8186], ["H", "2a", 0.0723, 0.709, 0.5241], ["H", "2a", 0.0752, 0.2955, 0.3402], ["H", "2a", 0.0983, 0.0504, 0.1208], ["H", "2a", 0.1012, 0.5277, 0.6061], ["H", "2a", 0.1402, 0.5265, 0.3726], ["H", "2a", 0.1441, 0.4105, 0.2217], ["H", "2a", 0.1984, 0.7693, 0.0355], ["H", "2a", 0.2155, 0.8958, 0.3904], ["H", "2a", 0.2169, 0.9543, 0.6207], ["H", "2a", 0.2403, 0.7717, 0.8148], ["H", "2a", 0.3296, 0.1178, 0.2725], ["H", "2a", 0.3825, 0.7506, 0.2366], ["H", "2a", 0.4468, 0.3962, 0.3893], ["H", "2a", 0.4506, 0.4524, 0.6213], ["H", "2a", 0.4706, 0.7724, 0.792], ["P", "2a", 0.0723, 0.2145, 0.7632], ["O", "2a", -0.0053, 0.2998, 0.8603], ["O", "2a", 0.0335, 0.2998, 0.6299], ["O", "2a", 0.0416, -0.0014, 0.7686], ["O", "2a", 0.1329, 0.656, 0.6017], ["O", "2a", 0.2458, 0.2683, 0.0695]], "relaxed_in": "r²SCAN+rVV10", "starting_structure": "a measured one from the Crystallography Open Database"}, "ground_state": {"method": "r²SCAN+rVV10", "program": "our DFT code", "energy_above_hull_meV_per_atom": 202, "magnetic_order": "none"}, "notes_on_the_results": {"notes": ["Charges from +3 to −1 were calculated, in a supercell of 160 atoms whose images lie 12.7 Å apart. There, at one mean-value k-point, away from Γ, VASP relaxed ten defect structures with PBEsol, and then, with r²SCAN+rVV10, the best at each charge that the defect held. A relaxation stops, often at its first step in the second functional, once it is predicted to gain under 4 meV more in the first or 8 meV in the second, and that gain is counted. One that runs out of steps may have up to 50 meV left. The size correction (after Kumagai and Oba) uses a static permittivity of 3.1 to 4.1 by axis. Of the two sites on which it settled, it is on the one that is lowest at a charge of +1, by 0.99 eV in PBEsol. Its other charges were started only there, and on another site its levels may differ. Of the 17 sites that H has, only three were calculated.", "Aligned by the mean electrostatic potential, HSE06's valence-band top lies 0.36 eV below r²SCAN+rVV10's, and its conduction-band bottom 0.38 eV above r²SCAN+rVV10's, whose gap is 2.12 eV with the supercell's settings. Unless it is said below, a deep level stays put while those edges move, so its depth changes by that edge's shift.", "The defect seems to be neutral at every Fermi level, with no level in the gap. No positive state was found to be stable in the gap (though the crossing (+1/0) lies only 0.25 eV inside the valence band). It isn't known whether the defect can turn negative.", "At a charge of 0, with one unpaired electron and 70% of the atoms' spin on one C, its nearest C (at first 1.09 Å away) moves about 0.1 Å outwards.", "At a charge of +1 it or the atoms near it can rearrange, but the best such structure that was found seems to miss being stable by 0.25 eV (which isn't settled) where it comes nearest: its nearest C (at first 1.09 Å away) moves about 0.15 Å outwards.", "By these energies the crystal can't form from H₂ and O₂ at 1000 K and 1 bar (−0.71 eV for H and −1.10 eV for O), so, of the growths that its competing phases allow, the one that needs the least of those gases is taken, whether or not it is the best. These energies put the crystal 202 meV per atom above its competing phases of other formulas, so it is taken as level with them, which narrows the chemical potentials' range or fixes them.", "Where a closed shell's last filled and first empty orbitals lay close in energy and were at least partly localised, our DFT code relaxed it in r²SCAN+rVV10 both without spin and as a triplet. For the charge of +1, where they lay 0.41 eV apart, the triplet puts a hole into the valence band, and so isn't counted as a state of the defect; its total energy is 0.19 eV lower than the closed shell's. With the true, wider gap the defect might hold such a triplet, so the spin at +1 is unsure in r²SCAN+rVV10. For the charge of −1, where they lay 0.12 eV apart, the triplet puts an electron into the conduction band, and so isn't counted as a state of the defect; its total energy is 0.30 eV lower than the closed shell's. With the true, wider gap the defect might hold such a triplet, so the spin at −1 is unsure in r²SCAN+rVV10. No state with opposed spins and no net moment was sought.", "For the charge of −1 the higher spin is passed over only for how its spread carriers are counted. With the true, wider gap the defect might hold them otherwise than in r²SCAN+rVV10, and that spin might then be the lower. So the energy at a charge of −1 turns on that, and isn't settled.", "It didn't settle on every site, so a lower one may have been missed.", "These numbers aren't settled, and are only for information. With the Fermi level at the valence-band top, the formation energy came out at 5.49 eV at a charge of −1.", "No growth is in equilibrium with so unstable a crystal. Its own atoms' chemical potentials are on average 0.20 eV higher than those that are used, and one element's may be many times that, which would shift the formation energies, but not the levels.", "In our runs such a defect very seldom keeps an odd electron at every Fermi level, so another stable charge and its level may well have been missed. HSE06 often makes so wide a gap too narrow, by a few tenths of an eV or, in the widest, by over 2 eV, so levels may lie further from one edge or both than is given, and one just inside the true gap may be missed. The edges' error also passes into the formation energies of charged states, and of those with a shallow or localised carrier.", "The remaining notes are on the crystal's structure and ground state.", "Its volume ends 8% smaller than in the measured structure from which it began. The calculation leaves out thermal and zero-point expansion."], "on_the_method": {"known_error": "This sort of defect wasn't checked systematically, but donors' levels deeper than 0.1 eV were 0.4 eV from measured ones on average, and anion vacancies' 0.6 eV; formation energies were 0.5 eV off for Schottky and Frenkel pairs, nearly all in halides, and a like calculation of neutral oxygen vacancies was 0.8 eV off."}}, "run_times": {"this_property": ["Our DFT code, r²SCAN single point, 2 runs (80 atoms): 11 s (18 k-points) and 44 s (54 k-points) on 16 vCPUs.", "Our DFT code, r²SCAN single point with band energies, 3 runs (80 atoms): from 24 s (24 k-points, bands at 4 k-points) to 85 s (18 k-points, bands at 31 k-points) on 16 vCPUs (Intel Xeon), summing to 2.9 min.", "Our DFT code, HSE06 single point with band energies (80 atoms, 18 k-points, bands at 3 k-points): 5.3 min on 32 vCPUs (Intel Xeon).", "Our DFT code, r²SCAN DFPT Γ-point phonons, permittivity and Born charges with their ground state (80 atoms, 24 k-points, further k-points of its own for the field's response): 15 min on 16 vCPUs (Intel Xeon).", "pydefect, finite-size charge corrections, 10 runs: 2 to 6 s each on 4 vCPUs (AMD EPYC), summing to 31 s.", "Our DFT code, r²SCAN+rVV10 relaxation of a supercell's atoms, to compare its spins, 4 runs (159 atoms, 1 k-point): from 1.7 min (4 steps) to 8.1 min (spin-polarised, 11 steps) on 4 vCPUs (Intel Xeon), summing to 20 min.", "Its runs, timed or not, include those on the perfect crystal, and any on an element, but not those behind its hull of competing phases."]}}